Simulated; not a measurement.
{"formula": "InGaO3", "space_group": "R-3", "property": "lattice thermal conductivity", "of": {"temperature_K": 300}, "method": {"name": "the phonons' Boltzmann equation with three-phonon, four-phonon and isotope scattering, and wave-like tunnelling between branches, on forces from r²SCAN", "program": "The DFT code, phono3py 4.13 and FourPhonon 1.3, with our own scripts for the force constants", "known_error": "In our test of r²SCAN near 300 K on 44 crystals that are bonded in three dimensions, it lay typically 13% above single crystals' measured values and 50% above polycrystals', and one in ten was off by a factor of 2."}, "notes": ["In and Ga are ordered here on sites with like surroundings, over which a real sample may mix them at random. The conductivity is the ordered model's. Scattering by disorder is left out, so the disordered alloy's may be several times lower, above all where it mixes unlike masses.", "The conductivity is a mean over directions, for the perfect lattice as it is at 0 K, whether or not that survives to this temperature.", "The force constants were fitted to the forces in 142 randomly displaced supercells, with Born charges found by perturbation theory with r²SCAN.", "The strongest bonds set the cubic forces' share, which says little of a loosely held atom.", "The carriers' medians are weighted by the heat that each mode carries, and that of the free path needn't be the product of the other two. These medians follow whichever modes still carry the heat, so more scattering can raise them.", "Branches are counted from the lowest at each wavevector.", "The phonons' mesh has 1,089 wavevectors, and a listed mode's share of the heat is that of all its equivalent wavevectors together. The modes nearest Γ also stand for the longer waves that the mesh misses, so their shares, and those of the lowest frequencies, depend on the mesh.", "Tunnelling between branches is in the conductivity, and is left out of the shares of the heat and of the medians. Tunnelling isn't calculated again for any figure in grains, with one isotope or without four-phonon scattering.", "The grains' walls are taken to scatter every phonon.", "Wavevectors q are in the reciprocal axes of the conventional cell.", "The remaining notes are on the crystal's structure and ground state.", "The gap of an oxide of Zn, Cd, In or tetravalent Sn in r²SCAN is often half the real one."], "structure": {"cell": {"a": 5.226, "c": 14.113}, "sites": [["In", "6c", 0, 0, 0.1382], ["Ga", "6c", 0, 0, 0.3504], ["O", "18f", 0.0223, 0.3797, 0.9216]], "relaxed_in": "r²SCAN", "starting_structure": "a calculated one from the Alexandria database"}, "values": {"conductivity_W_per_m_K": 11, "conductivity_by_axis_W_per_m_K": {"a": 11, "b": 11, "c": 12}, "isotopically_pure_conductivity_W_per_m_K": 11, "conductivity_in_100_nm_grains_W_per_m_K": 6.1, "lattice_thermal_diffusivity_mm2_per_s": 4.0, "isochoric_heat_capacity_MJ_per_m3_K": 2.88, "heat_carriers": {"median_free_path_nm": 93, "median_speed_km_per_s": 3.5, "median_lifetime_ps": 22, "percent_of_heat_capacity_that_carries_half_the_heat": 0.43}, "frequency_below_which_heat_is_carried_cm-1": {"50%": 65, "90%": 185}, "percent_of_heat_by_frequency_cm-1": {"0 to 50": 34, "50 to 100": 43, "100 to 150": 9, "150 to 200": 6, "200 to 250": 3, "250 to 300": 1, "over 300": 4}, "percent_of_heat_by_branch": {"1": 19, "2": 34, "3": 30, "4": 2, "5": 2, "6": 2, "7 to 30": 11}, "modes_that_carry_the_most_heat": [{"branch": 3, "at": "q = (1/11, 0, 0)", "equivalent_wavevectors": 6, "frequency_cm-1": 47, "speed_km_per_s": 6.9, "lifetime_ps": 65, "percent_of_heat": 9.2}, {"branch": 3, "at": "q = (0, 0, 1/3)", "equivalent_wavevectors": 2, "frequency_cm-1": 51, "speed_km_per_s": 6.3, "lifetime_ps": 100, "percent_of_heat": 5.6}, {"branch": 2, "at": "q = (1/11, 0, 0)", "equivalent_wavevectors": 6, "frequency_cm-1": 26, "speed_km_per_s": 3.9, "lifetime_ps": 120, "percent_of_heat": 5.3}, {"branch": 2, "at": "q = (1/11, 0, 1/3)", "equivalent_wavevectors": 6, "frequency_cm-1": 39, "speed_km_per_s": 3.7, "lifetime_ps": 110, "percent_of_heat": 4.7}, {"branch": 2, "at": "q = (0, 1/11, 1/3)", "equivalent_wavevectors": 6, "frequency_cm-1": 39, "speed_km_per_s": 3.7, "lifetime_ps": 72, "percent_of_heat": 3.0}, {"branch": 3, "at": "q = (1/11, 0, 1/3)", "equivalent_wavevectors": 6, "frequency_cm-1": 68, "speed_km_per_s": 6.4, "lifetime_ps": 22, "percent_of_heat": 2.7}, {"branch": 3, "at": "q = (1/11, 1/11, 0)", "equivalent_wavevectors": 6, "frequency_cm-1": 80, "speed_km_per_s": 6.5, "lifetime_ps": 22, "percent_of_heat": 2.3}, {"branch": 3, "at": "q = (0, 1/11, 1/3)", "equivalent_wavevectors": 6, "frequency_cm-1": 65, "speed_km_per_s": 6.1, "lifetime_ps": 20, "percent_of_heat": 2.2}], "heat_capacity_weighted_anharmonic_linewidth_percent_of_frequency": 2.1, "cubic_forces_at_classical_thermal_displacements_percent_of_harmonic": 14, "four_phonon_percent_of_heat_carrying_phonons_scattering": 4, "tunnelling_percent_of_conductivity": 3}, "ground_state": {"method": "r²SCAN", "program": "dft", "energy_above_hull_meV_per_atom": 44, "magnetic_order": "none"}, "notes_on_the_results": {"notes": ["The conductivity would be 4% higher without four-phonon scattering, and unchanged in the relaxation-time approximation.", "Our own correction for the longest sound waves, which phono3py's mesh samples poorly, gives 16% of the conductivity.", "A separate calculation of its harmonic spectrum, by frozen waves, found no imaginary mode at its own wavevectors.", "The remaining notes are on the crystal's structure and ground state.", "The crystal lies 44 meV per atom above another structure of this formula, a measured one (COD 4031807) in space group P6_3/mmc."]}, "run_times": {"this_property": ["Drawing of randomly displaced supercells: 2 s on 4 vCPUs (AMD EPYC).", "r²SCAN single point, 144 runs: from 8 s (30 atoms, 9 k-points) to 38 s (50 atoms, 9 k-points) on 4 vCPUs, summing to 41 min.", "r²SCAN single point, 2 runs (50 atoms, 12 k-points): 10 s each on 16 vCPUs (AMD EPYC).", "r²SCAN DFPT permittivity and Born charges with their ground state (10 atoms, 5×5×5 k-mesh, 5×5×5 k-mesh for the density and further k-points of its own for the field's response): 16 s on 16 vCPUs (AMD EPYC).", "phono3py and FourPhonon, phonon Boltzmann transport with three-phonon scattering and randomly sampled four-phonon processes, after a fit of force constants to given forces (10 atoms, 1,089 three-phonon q-points): 3.9 min on 16 vCPUs (Intel Xeon).", "Together these used 3.9 vCPU-hours."]}}